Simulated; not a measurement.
{"formula": "W2O3(PO4)2", "space_group": "Pnma", "property": "point defect", "of": {"defect": "Sb on W's site", "site": ["W", "4c", 0.1975, 0.25, 0.597]}, "method": {"name": "HSE06 supercell at one k-point, with the atoms held where r²SCAN left them after a search in PBEsol, and corrected for its size", "program": "VASP 6.6.1, with our DFT code for the band gap and the permittivities, and pydefect 0.10.1 for the correction", "known_error": "Only two deep acceptors' levels were checked, which were 0.06 and 0.13 eV deeper than measured."}, "notes": ["Charges from +1 to −1 were calculated, in a supercell of 120 atoms whose images lie 10.2 Å apart. There, at one mean-value k-point, away from Γ, VASP relaxed twelve defect structures with PBEsol, and then, with r²SCAN, the best at each charge that the defect held. A relaxation stops, often at its first step in the second functional, once it is predicted to gain under 4 meV more in the first or 8 meV in the second, and that gain is counted. One that runs out of steps may have up to 50 meV left. The size correction (after Kumagai and Oba) uses a static permittivity of 11.0 to 12.2 by axis. Of two sites it is on the one that is lowest at a charge of −1, by 0.00 eV in PBEsol. Its other charges were started only there, and on another site its levels may differ.", "VASP then ran HSE06 on three of the defect's structures and on the perfect cell, with the atoms held. Those are the states that were stable in r²SCAN or might become so, and the hybrid hasn't tested any other charge. The valence-band top is the perfect cell's highest level, moved by r²SCAN's step from its k-point to the true top, and the gap of 4.0 eV is HSE06's by our DFT code. These values leave out spin–orbit coupling, which hardly changes the ground state's gap.", "This Sb has no valence electron left to give once the defect's charge is −1, so at +1 the further holes are on the host's atoms. Only the nearest neighbours are listed, so longer bonds may be left out.", "In such a compound of W, HSE06's gap may be too wide as well as too narrow, and the levels' depths err with it.", "The remaining notes are on the crystal's structure and ground state.", "The gap in r²SCAN is typically 20 to 30% too narrow, by our tests."], "caution": "Some of these results are doubtful; see the notes after them.", "values": {"host_band_gap_eV": 3.96, "stable_charges": [1, 0, -1], "transition_levels": [{"charges": "+1/0", "above_valence_band_eV": 1.33, "below_conduction_band_eV": 2.63}, {"charges": "0/-1", "above_valence_band_eV": 2.85, "below_conduction_band_eV": 1.11}]}, "structure": {"cell": {"a": 15.841, "b": 6.256, "c": 8.019}, "sites": [["W", "4c", 0.0606, 0.25, 0.2356], ["W", "4c", 0.1975, 0.25, 0.597], ["P", "4c", 0.2449, 0.25, 0.003], ["P", "4c", 0.4153, 0.25, 0.5915], ["O", "4c", 0.1043, 0.25, 0.6985], ["O", "4c", 0.1525, 0.25, 0.0399], ["O", "4c", 0.157, 0.25, 0.376], ["O", "4c", 0.2617, 0.25, 0.8148], ["O", "4c", 0.3278, 0.25, 0.5176], ["O", "4c", 0.4813, 0.25, 0.453], ["O", "4c", 0.4881, 0.25, 0.1097], ["O", "8d", 0.0683, 0.5556, 0.206], ["O", "8d", 0.2095, 0.556, 0.5818]], "relaxed_in": "r²SCAN", "starting_structure": "a calculated one from the Materials Project"}, "ground_state": {"method": "r²SCAN", "program": "our DFT code", "energy_above_hull_meV_per_atom": 0, "magnetic_order": "none"}, "notes_on_the_results": {"notes": ["As the Fermi level rises through the gap, the defect's charge goes from +1 to 0, then −1. (+1/0) lies 1.33 eV above the valence-band top and 2.63 eV below the conduction-band bottom. (0/−1) lies 2.85 eV above the valence-band top and 1.11 eV below the conduction-band bottom.", "Counting from the valence-band top, the study from r²SCAN's energies, in the same gap, has (+1/0) at 1.26 eV; (0/−1) at 2.74 eV.", "At a charge of −1, it has 6 O at 1.81 to 2.09 Å, where W had 6 O at 1.69 to 2.16 Å. At a charge of 0, with one unpaired electron and 91% of the atoms' spin on one O, it has 6 O at 1.95 to 2.00 Å, where W had 6 O at 1.69 to 2.16 Å. At a charge of +1, it has 6 O at 1.94 to 2.05 Å, where W had 6 O at 1.69 to 2.16 Å, and lies 0.3 Å off the site, and 2 O atoms have moved 0.7 to 0.8 Å off their sites, and two O have formed a bond of 1.49 Å.", "At a charge of +1, HSE06 leaves a force of 1.1 eV/Å, net of any in the perfect cell, on an atom, so that state might gain up to some tenths of an eV by relaxing."]}, "run_times": {"this_property": ["Our DFT code, r²SCAN single point (60 atoms, 12 k-points): 30 s on 4 vCPUs (AMD EPYC).", "Our DFT code, HSE06 single point with band energies (60 atoms, 8 k-points, bands at 2 k-points): 3.2 min on 32 vCPUs (AMD EPYC).", "Our DFT code, r²SCAN single point with band energies (60 atoms, 30 k-points, bands at 4 k-points): 20 s on 16 vCPUs (AMD EPYC).", "Our DFT code, r²SCAN DFPT Γ-point phonons, permittivity and Born charges with their ground state (60 atoms, 12 k-points, further k-points of its own for the field's response): 6.3 min on 16 vCPUs (AMD EPYC).", "pydefect, finite-size charge corrections, 13 runs: 2 to 3 s each on 4 vCPUs, summing to 35 s.", "Its runs, timed or not, include those on the perfect crystal, and the semilocal search for the defect's structures."]}}